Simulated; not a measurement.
{"formula": "C11H11NO5Zn", "space_group": "P-1", "property": "spin–orbit splittings at the band edges", "method": {"name": "r²SCAN with spin–orbit coupling", "program": "dft", "known_error": "In our tests on 11 semiconductors with no atom heavier than tellurium, r²SCAN's split-off energies were typically 5% under the measured ones (in Carrier and Wei, arXiv:cond-mat/0403409), while its gaps are usually too narrow, and its spin splittings have had only one test against measurement (Sakano et al., arXiv:1205.3005)."}, "notes": ["The bands, and so the gap, were made self-consistent with spin–orbit coupling, with no atom moved.", "The crystal has an inversion, which with time reversal keeps every level twofold, so no band's spins are split.", "Coordinates of k are in the reciprocal axes of the conventional cell.", "The remaining notes are on the crystal's structure and ground state.", "The gap in r²SCAN+rVV10 is typically 20 to 30% too narrow, by our tests."], "structure": {"cell": {"a": 8.031, "b": 8.728, "c": 8.646, "alpha": 102.59, "beta": 99.77, "gamma": 98.69}, "sites": [["N", "2i", 0.1631, 0.4678, 0.1438], ["H", "2i", -0.009, 0.702, 0.7775], ["H", "2i", 0.0195, 0.5491, 0.3056], ["H", "2i", 0.0371, 0.2344, 0.0192], ["H", "2i", 0.2068, 0.2479, 0.1841], ["H", "2i", 0.2106, 0.9639, 0.067], ["H", "2i", 0.2364, 0.5493, 0.5988], ["H", "2i", 0.2458, 0.4207, 0.9248], ["H", "2i", 0.3171, 0.6219, 0.0484], ["H", "2i", 0.4105, 0.4628, 0.1019], ["H", "2i", 0.4692, -0.017, 0.2759], ["H", "2i", 0.4518, 0.7761, 0.5852], ["Zn", "2i", 0.0765, 0.8977, 0.3902], ["C", "2i", 0.0995, 0.3022, 0.1421], ["C", "2i", 0.1142, 0.5865, 0.237], ["C", "2i", 0.2006, 0.9731, 0.752], ["C", "2i", 0.2439, 0.2323, 0.5063], ["C", "2i", 0.2919, 0.4958, 0.0484], ["C", "2i", 0.3371, 0.9798, 0.0379], ["C", "2i", 0.3523, 0.5278, 0.5564], ["C", "2i", 0.3544, 0.9874, 0.8818], ["C", "2i", 0.3776, 0.3714, 0.5066], ["C", "2i", 0.4825, -0.0086, 0.1554], ["C", "2i", 0.4737, 0.6556, 0.5494], ["O", "2i", 0.0811, 0.0433, 0.7889], ["O", "2i", 0.1326, 0.259, 0.591], ["O", "2i", 0.1673, 0.7316, 0.2476], ["O", "2i", 0.2023, 0.8914, 0.6126], ["O", "2i", 0.2506, 0.0984, 0.4189]], "relaxed_in": "r²SCAN+rVV10", "starting_structure": "a measured one from the Crystallography Open Database"}, "values": {"r²SCAN_gap_without_the_coupling_eV": 3.4, "r²SCAN_gap_with_the_coupling_eV": 3.4, "valence_top_at": "zone-boundary point k = (0.5, 0, −0.5)", "conduction_bottom_at": "zone-boundary point k = (0.5, 0.5, −0.5)", "valence_spin_splitting_meV": 0, "valence_spin_splitting_coefficient_α_eV_Å": 0, "conduction_spin_splitting_meV": 0, "conduction_spin_splitting_coefficient_α_eV_Å": 0}, "ground_state": {"method": "r²SCAN+rVV10", "program": "dft", "energy_above_hull_meV_per_atom": 162, "magnetic_order": "none"}, "notes_on_the_results": {"notes": ["Without the coupling, neither edge is a threefold level that lies clear of the other bands, so no split-off energy is given.", "The remaining notes are on the crystal's structure and ground state.", "Its volume ends 5% smaller than in the measured structure from which it began. The calculation leaves out thermal and zero-point expansion."]}, "run_times": {"this_property": ["r²SCAN single point, 2 runs (58 atoms): 10 s (18 k-points) and 28 s (96 k-points) on 16 vCPUs (AMD EPYC).", "r²SCAN single point with band energies, 3 runs (58 atoms, 18 k-points): from 15 s (bands at 15 k-points) to 24 s (bands at 93 k-points) on 16 vCPUs (AMD EPYC), summing to 58 s.", "r²SCAN+SOC single point with band energies (58 atoms, 18 k-points, with a search for the band edges over many further k-points): 42 s on 16 vCPUs (AMD EPYC).", "Together these used 37 vCPU-minutes."]}}